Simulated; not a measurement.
{"formula": "GdPd", "space_group": "Cmcm", "property": "relaxed structure and ground state", "method": {"name": "BLYP", "program": "dft", "in_general": "The crystal is relaxed with density functional theory in a plane-wave PAW code, using BLYP, a GGA functional, with spin. DFT starts from a learned potential's guess (PET-MAD or PET-OMat) where that lies near the starting structure, and from the starting structure too where the guess goes far. A few collinear magnetic orders are tried wherever a moment survives, and the relaxation keeps the starting symmetry unless such an order lowers it. All this is at 0 K, for perfectly ordered crystals, without zero-point energy, spin–orbit coupling, a Hubbard U or long-range dispersion forces."}, "structure": {"cell": {"a": 3.897, "b": 10.975, "c": 4.58}, "sites": [["Gd", "4c", 0, 0.1364, 0.25], ["Pd", "4c", 0, 0.41, 0.25]], "relaxed_in": "BLYP", "starting_structure": "a measured one from the Crystallography Open Database", "before_relaxation": {"space_group": "Cmcm", "cell": {"a": 3.736, "b": 10.55, "c": 4.548}, "sites": [["Gd", "4c", 0, 0.14, 0.25], ["Pd", "4c", 0, 0.415, 0.25]]}}, "values": {"volume_Å3_per_atom": 24.48, "density_g_per_cm3": 8.94, "formation_energy_eV_per_atom": -0.996, "band_gap_eV": 0.0, "magnetic_order": "antiferromagnetic", "net_spin_moment_μB_per_formula_unit": 0.0, "largest_atomic_spin_moment_μB": 6.94}, "measured": ["Measured at an unlisted temperature: a = 3.736 Å, b = 10.550 Å and c = 4.548 Å (Comptes Rendus Hebdomadaires des Seances de l'Academie des Sciences, Serie B 266, 1483, 1968; COD 1522695). The relaxed volume is 9.3% larger. In the measured cell, the relaxed fractional coordinates put every atom within 0.06 Å of its measured place."], "notes_on_the_results": {"notes": ["Relaxed GdPd: space group Cmcm, 4 atoms in the primitive cell, 24.48 Å³ per atom, 8.94 g/cm³", "Neighbours: Gd has 7 Pd (1 at 3.00, 4 at 3.05 and 2 at 3.16 Å) and 2 Gd at 3.77 Å. Pd has 7 Gd (1 at 3.00, 4 at 3.05 and 2 at 3.16 Å) and 2 Pd at 3.02 Å.", "Formation energy: −0.996 eV per atom, from hcp Gd (space group P6_3/mmc, antiferromagnetic in BLYP, unlike the real metal) and fcc Pd (space group Fm-3m, ferromagnetic in BLYP, unlike the real metal).", "Magnetism: undecided, since the lowest states are too close to rank with confidence. One has a net moment of 7.1 μB per formula unit, and the results here are for another, which is antiferromagnetic, with no net moment. Spins are opposed in all of the Gd–Gd pairs at 3.77 Å and in 2/3 at 3.90 Å. The spins form (110) layers 1.0 to 2.7 Å apart, two up and two down. The moments within atomic spheres, whose radii are about 0.4 of each atom's shortest bond and so grow with it, are Gd ±6.94 μB.", "This is the lowest state found from nine collinear starts. On the structure relaxed from parallel spins, rougher runs with fewer k-points give the states these energies in meV per Gd, by the share of Gd–Gd pairs that are opposed: this order (all at 3.77 Å, 2/3 at 3.90 Å and none at 5.42 Å), −4.4; half at 3.77 Å, 2/3 at 3.90 Å and half at 5.42 Å, −3.7; all at 3.77 Å, 2/3 at 3.90 Å and all at 5.42 Å, −1.2; none at 3.77 Å, 2/3 at 3.90 Å and none at 5.42 Å, −0.8; parallel, 0. With the full k-points, and relaxed only where that promised a gain, this state lies 3.5 meV per Gd below parallel spins. This order promised next to none, so its structure is the one to which the parallel start relaxed. The list leaves out further states, from +0.1 up.", "Band gap (BLYP): none, so it is a metal. The density of states at the Fermi level, averaged over about 0.1 eV, is 0.92 per eV per atom."]}, "run_times": {"this_calculation": ["BLYP single point, 10 runs (spin-polarised): from 4 s (4 atoms, 120 k-points) to 21 s (8 atoms, 192 k-points, light settings) on 4 vCPUs (AMD EPYC), summing to 2.1 min.", "BLYP single point, 2 runs (8 atoms, spin-polarised): 8 s (192 k-points, light settings) and 15 s (1,080 k-points) on 16 vCPUs (AMD EPYC).", "BLYP relaxation (4 atoms, 420 k-points, spin-polarised, 6 steps): 13 s on 4 vCPUs (AMD EPYC).", "BLYP relaxation (4 atoms, 2,160 k-points, spin-polarised, 6 steps): 37 s on 16 vCPUs (AMD EPYC).", "BLYP single point with band energies (8 atoms, 1,080 k-points, bands at 335 k-points, spin-polarised): 26 s on 16 vCPUs (AMD EPYC).", "Together these used 32 vCPU-minutes."]}}